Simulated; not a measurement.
{"formula": "Sr2Pd3AgIn4", "space_group": "P-4m2", "property": "plasma frequency and Fermi velocity", "method": {"name": "r²SCAN", "program": "The DFT code and BoltzTraP2 26.3.1", "known_error": "In our tests on 28 metals, its plasma frequencies missed the measured ones by 13% in the median and were mostly too high, most of all in the magnets Fe and FeSn, at 1.7 and 2.6 times the measured."}, "notes": ["BoltzTraP2 interpolated the bands from 1440 irreducible k-points. The sums over the Fermi surface are at 300 K, without spin–orbit coupling. The plasma frequency is Drude's, unscreened. All electrons are taken to have one mean free path λ, which isn't calculated. Correlations that make electrons heavier are left out."], "values": {"plasma_frequency_eV": 4.81, "rms_fermi_velocity_1e5_m_per_s": 6.8, "resistivity_times_mean_free_path_1e-16_ohm_m2": 15.3, "lowest_plasma_frequency_eV": 3.95, "highest_plasma_frequency_eV": 5.19, "resistivity_times_mean_free_path_along_best_axis_1e-16_ohm_m2": 12.9, "resistivity_times_mean_free_path_along_worst_axis_1e-16_ohm_m2": 24.1}, "structure": {"cell": {"a": 4.82, "c": 10.315}, "sites": [["Sr", "2g", 0, 0.5, 0.2408], ["Pd", "1a", 0, 0, 0], ["Pd", "2g", 0, 0.5, 0.6207], ["Ag", "1b", 0.5, 0.5, 0], ["In", "1c", 0.5, 0.5, 0.5], ["In", "1d", 0, 0, 0.5], ["In", "2g", 0, 0.5, 0.8761]], "relaxed_in": "r²SCAN", "starting_structure": "a calculated one from the Alexandria database"}, "ground_state": {"method": "r²SCAN", "program": "dft", "energy_above_hull_meV_per_atom": 38, "magnetic_order": "none"}, "notes_on_the_results": {"notes": ["The plasma frequency is 5.19 eV in the ab plane and 3.95 along c, with a root mean square of 4.81. On their own k-mesh, these sums have 0.46 states per eV and atom at the Fermi level.", "The resistivity times λ is 12.9 × 10⁻¹⁶ Ω m² in the ab plane and 24.1 along c, with a harmonic mean of 15.3."]}, "run_times": {"this_property": ["r²SCAN single point with band energies (10 atoms, 192 k-points, bands at 40 k-points): 32 s on 4 vCPUs (AMD EPYC).", "r²SCAN single point with band energies, 9 runs (10 atoms, 192 k-points): from 16 s (bands at 105 k-points) to 50 s (bands at 720 k-points) on 16 vCPUs (AMD EPYC), summing to 4.9 min.", "BoltzTraP2, band interpolation and Boltzmann transport, 5 runs (10 atoms): from 9 s (8 bands, 40 irreducible k-points) to 26 s (10 bands, 1,440 irreducible k-points) on 4 vCPUs (AMD EPYC), summing to 66 s.", "Together these used 85 vCPU-minutes."]}}